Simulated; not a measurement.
{"formula": "CuSb2S4", "space_group": "Fd-3m", "property": "electric field gradients and quadrupole couplings", "method": {"name": "r²SCAN", "program": "dft", "known_error": "In our tests on 74 crystals, 83 quadrupole couplings of various elements lay typically 10% from the measured ones, and within 25% four times in five, though small ones can be far off."}, "notes": ["The gradients are for atoms at rest. Vzz is the tensor's principal value of largest size. A coupling is the size of eQVzz/h, for the isotope's tabulated quadrupole moment Q (Stone, IAEA, INDC(NDS)-0833, 2021).", "Spin–orbit coupling is left out, which can move the gradients at and beside Sb. In our tests it moved some heavy elements' by next to nothing, and Bi's in Bi₂Se₃ by over half."], "caution": "Some of these results are doubtful; see the notes after them.", "structure": {"origin_choice": 2, "cell": {"a": 10.76}, "sites": [["Cu", "8a", 0.125, 0.125, 0.125], ["Sb", "16d", 0.5, 0.5, 0.5], ["S", "32e", 0.2474, 0.2474, 0.2474]], "relaxed_in": "r²SCAN", "starting_structure": "a calculated one from the Alexandria database"}, "values": {"sites": {"Cu": {"Vzz_1e21_V_per_m2": 0.0}, "Sb": {"Vzz_1e21_V_per_m2": -2.69, "asymmetry": 0.0, "Vzz_axis": "along ⟨111⟩", "isotope": "121Sb", "quadrupole_coupling_size_MHz": 35.3, "highest_NQR_line_MHz": 10.6}, "S": {"Vzz_1e21_V_per_m2": 4.73, "asymmetry": 0.0, "isotope": "33S", "quadrupole_coupling_size_MHz": 7.94, "highest_NQR_line_MHz": 3.97}}}, "ground_state": {"method": "r²SCAN", "program": "dft", "energy_above_hull_meV_per_atom": 78, "magnetic_order": "none"}, "notes_on_the_results": {"notes": ["Among the atoms of Sb, Vzz lies along 4 different directions.", "By Löwdin's projections, Sb's p orbital along the axis of Vzz holds 0.79 electrons, and the two across it 0.76 each on average. These counts move charge from anions to cations, so they compare only between sites with like neighbours, and to about 0.03 electron. In our tests an imbalance of under 0.2 electron followed the gradient poorly.", "At S, a coarser mesh of k-points may change the gradient by up to a quarter, or by 0.04 × 10²¹ V/m² where it is small."]}, "run_times": {"this_property": ["r²SCAN single point with electric field gradients, 2 runs (14 atoms): 14 s (7×7×7 k-mesh) and 21 s (9×9×9 k-mesh) on 4 vCPUs (AMD EPYC).", "r²SCAN single point (14 atoms, 7×7×7 k-mesh): 20 s on 4 vCPUs (AMD EPYC).", "Together these used 3.7 vCPU-minutes."]}}